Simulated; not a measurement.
{"formula": "FeNF2", "space_group": "C2/m", "property": "surface energy and band edges", "of": {"face": "(1 0 0)", "terminations": ["N, with N at 0.28 Å beneath it as cut", "2 F, with 2 Fe at 0.93 Å beneath it as cut"]}, "method": {"name": "r²SCAN+U+rVV10 (U = 2.5 eV on Fe) on a slab, with HSE06 for the band edges that are marked so", "program": "dft", "known_error": "Magnets with a gap are untested, and on ten faces of other crystals ionisation energies were on average 0.8 eV too low in r²SCAN and 0.4 eV off in HSE06, and up to 1.7 and 1.1 too low. No slab in those tests had a U."}, "notes": ["The slab was started in the crystal's magnetic order, and no other was tried at the face.", "Layers, chains or molecules can stay where the learned potential left them, with forces under the limit, so the outer atoms' moves are unsure.", "The moments are sizes, for each element's outermost atoms, however deep those lie. Each is within a sphere whose radius is about 0.4 of its atom's shortest bond, so a change in that bond at the face changes the value by that alone.", "The cut breaks no bond between nearest neighbours.", "The slab's two sides differ, so its energy and stress are their means, and any pair of numbers is in the order of the terminations.", "In the slab's middle, the orbitals that have a U started from the crystal's own filling. Near its faces they went on from a thinner slab's, which had started from that too. The free atoms were slightly shaken. The outer ions' other fillings weren't searched, and one may lie lower.", "The slab is bare and stoichiometric. A learned potential (PET-OMat) chose its cut and starting positions, from which r²SCAN+U+rVV10 relaxed it, with its middle held. A reconstruction may have been missed.", "The remaining notes are on the crystal's structure and ground state.", "In our tests on five chlorides and bromides, the gap in r²SCAN with a U was up to 1.5 eV too narrow. We have tested no fluoride, whose gap may be several eV too narrow.", "r²SCAN+U+rVV10 can choose the wrong magnetic order, or give one to a crystal that really has none."], "caution": "Some of these results are doubtful; see the notes after them.", "structure": {"cell": {"a": 14.122, "b": 3.335, "c": 5.456, "beta": 91.78}, "sites": [["Fe", "4i", 0.2478, 0, 0.2506], ["N", "4i", 0.0101, 0, 0.0976], ["F", "4i", 0.1842, 0, 0.5742], ["F", "4i", 0.3163, 0, 0.9323]], "relaxed_in": "r²SCAN+U+rVV10 (U = 2.5 eV on Fe)", "starting_structure": "a calculated one from the Alexandria database", "slab": {"atoms": 24, "thickness_A": 21.2, "surface_cell": {"a": 3.34, "b": 5.46, "gamma": 90.0}}}, "values": {"mean_surface_energy_J_per_m2": 0.067, "cleavage_energy_meV_per_A2": 8.3, "ionisation_energy_eV": [6.29, 6.37], "electron_affinity_eV": [2.95, 3.03], "ionisation_energy_hse06_eV": [6.57, 6.64], "electron_affinity_hse06_eV": [2.54, 2.61], "mean_tensile_surface_stress_averaged_over_directions_N_per_m": 0.0, "outer_atoms_move_out_from_slab_middle_A": [{"N": 0.13}, {"F": 0.02}], "moment_within_spheres_of_topmost_atoms_μB": [{"Fe": 3.45}, {"Fe": 3.46}], "their_moment_within_spheres_in_the_crystal_μB": [{"Fe": 3.45}, {"Fe": 3.45}]}, "ground_state": {"method": "r²SCAN+U+rVV10", "program": "dft", "energy_above_hull_meV_per_atom": 99, "magnetic_order": "ferromagnetic", "kind_of_order_is_decided_in_this_method": false}, "notes_on_the_results": {"notes": ["Those differ slightly, which adds to the error of any difference between the runs, and can by itself fail a check.", "In HSE06 the crystal and the slab may have their open shells in different states, so its band edges are less sure.", "The remaining notes are on the crystal's structure and ground state.", "The crystal's relaxation moved far from the starting structure.", "The crystal's relaxation began in space group P-1 with 8 atoms in the primitive cell, and ended within 0.03 Å of the higher symmetry of space group C2/m.", "The magnetic order is undecided, since the lowest states are too close to rank with confidence."]}, "run_times": {"this_property": ["The learned potential PET-OMat, first guess at the structure, which DFT may not use (8 atoms): 15 s on 4 vCPUs (AMD EPYC).", "The learned potential PET-OMat, screening and relaxations of candidate slabs, 3 runs (at most 96 atoms): from 1.7 min (1 face) to 3.1 min (15 faces) on 16 vCPUs (Intel Xeon), summing to 7.0 min.", "r²SCAN+U+rVV10 single point, 10 runs (spin-polarised): from 5 s (8 atoms, 108 k-points) to 81 s (48 atoms, 12 k-points, cell with vacuum) on 16 vCPUs, summing to 6.5 min.", "r²SCAN+U+rVV10 single point, 3 runs (spin-polarised): from 12 s (8 atoms, 96 k-points) to 47 s (16 atoms, 12 k-points, cell with vacuum) on 4 vCPUs (Intel Xeon), summing to 72 s.", "r²SCAN+U+rVV10 relaxation in a fixed cell, 7 runs (spin-polarised): from 18 s (8 atoms, 108 k-points, 9 steps) to 4.8 min (48 atoms, 10 k-points, cell with vacuum, 9 steps) on 16 vCPUs, summing to 12 min.", "r²SCAN+U+rVV10 single point with band energies, 3 runs (spin-polarised, cell with vacuum): from 84 s (24 atoms, 24 k-points, bands at 53 k-points) to 3.9 min (48 atoms, 12 k-points, bands at 29 k-points) on 16 vCPUs (Intel Xeon), summing to 7.9 min.", "r²SCAN+U+rVV10 single point with band energies, 2 runs (8 atoms, bands at 1 k-point, spin-polarised): 9 s (54 k-points) and 9 s (48 k-points) on 4 vCPUs (Intel Xeon).", "HSE06 single point with band energies (8 atoms, 54 k-points, bands at 4 k-points, spin-polarised): 39 s on 16 vCPUs (Intel Xeon).", "HSE06 single point with band energies (8 atoms, 54 k-points, bands at 1 k-point, spin-polarised): 24 s on 16 vCPUs (AMD EPYC).", "HSE06 single point, 3 runs (spin-polarised, cell with vacuum): from 12 min (16 atoms, 12 k-points) to 49 min (32 atoms, 4 k-points) on 16 vCPUs, summing to 75 min.", "r²SCAN+U+rVV10 relaxation in a fixed cell, 2 runs (32 atoms, 10 k-points, spin-polarised, cell with vacuum): 56 min (48 steps) and 69 min (42 steps) on 16 vCPUs.", "HSE06 single point, with its SCF unconverged (32 atoms, 4 k-points, spin-polarised, cell with vacuum): 3.5 min on 16 vCPUs (Intel Xeon).", "Together these used 64 vCPU-hours.", "These runs were for 3 cuts of its faces together."]}}